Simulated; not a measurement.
{"film": "amorphous Zr₂Al₂O₇", "guest": "V", "method": "Plane-wave PAW DFT in our DFT code, at Γ, in fixed periodic cells with one added atom of the guest. Many starts were proposed by a learned potential, and r²SCAN found every structure here, with a cutoff of 330 eV, coarse grids and a held total spin. Energies are single points at those structures, with a free spin and the program's search for lower electronic states, in r²SCAN, r²SCAN+rVV10 and PBEsol at 570 eV, and in HSE06 and DD-PBE0 at 510 eV. (The cutoffs are smooth, and the program's warnings quote their upper ends, 10% higher.) Another method may prefer another site, spin or path than r²SCAN's. DD-PBE0 is PBE0 with 1/ε∞ of exact exchange, here 0.26. A full shell with a wide gap was tested for a magnetic state only in r²SCAN. There is no spin–orbit coupling, and no thermal or zero-point term. A cell's highest filled and lowest empty Kohn–Sham levels are given where they lie at the guest, shifted for its images, which can put them outside the gap.", "cells": "The film is modelled by 6 periodic cells, with no surface, which were chosen from 8 for a low energy and a wide gap. First the learned potential PET-MAD-S 1.6 quenched them from the melt at a median rate of about 60 K/ps, with springs to keep hot anions from pairing. r²SCAN, in an earlier build of our DFT code, then aged each by keeping whichever of over 100 local disturbances lowered it, and r²SCAN+rVV10 relaxed it to zero stress. This record uses 2 of them.", "check_against_measurements": "We found no measured energy of solution or charge level to check these against. Ten ions' bonds in silica, two silicate glasses and As₂Se₃ were a mean of 3.7% from those in X-ray absorption, and mostly too long, which missed our mark of 3%. The measured ions have compensating charges nearby, which these lack, and six are in a glass of another composition.", "known_errors": "Cells scatter by a median 0.14 eV, and in 10 trials another seed's first search moved the stablest energy by a mean of 0.15 eV (each about 6% of a typical one), and at worst by 0.65 eV. In cells four times as large, 9 energies at charge +1 moved by a mean of 0.02 eV (about 1%), 16 at +2 by 0.10 eV (2%), and 10 at higher charges by 0.25 eV (5%), and at worst by 0.53 eV. About a tenth of charged sites have a potential that is centred away from the guest, and can be further off. VASP's r²SCAN, at the same structures, differed from 21 energies of solution by a mean of 0.04 eV (1.5%). A search twice as hard found a site over 0.1 eV lower for 16 of 81 charges, and ended that much higher for 3. Real films have rarer and deeper sites, and other defects, than a few small cells do, and their density may differ.", "film_alone": {"atoms_in_a_cell": {"Al": 20, "O": 70, "Zr": 20}, "density_g_per_cm3": 4.74, "r²SCAN_permittivity_at_Γ_as_a_median_of_three_cells": {"static": 15.85, "optical": 3.91}, "gap_at_Γ_eV": {"r²SCAN": 4.27, "r²SCAN+rVV10": 4.26, "PBEsol": 3.74, "HSE06": 5.4, "DD-PBE0": 6.26}}, "definitions": "An energy of solution is that of moving one atom from its own crystal (bcc V, relaxed in each semilocal method on a dense mesh), or from the vacuum, to the lowest site found in a cell. Any electrons go to or from the middle of that method's gap. A real contact sets another Fermi level, and each eV higher adds the charge × 1 eV, so a negative energy needn't mean that the metal dissolves. A charge is the whole cell's, and needn't be the guest's oxidation state. Its images are corrected by Kumagai and Oba's scheme. Charges from 0 to +5 were tried. A learned potential relaxed over 100 starts in a cell, in its voids and its bonds, and at each charge r²SCAN relaxed the lowest few and some others. In cell 1 r²SCAN also started from low sites found there for Ir, W, Pt and Nb. In cell 2 r²SCAN also started from low sites found there for Mn, Ti, Sn and Ta. The guest replaces no atom, so a slow reaction with the film could end lower. A charge has values only if r²SCAN leaves no loose electron, hole or spin in the film in at least half of the cells, though the film's own bonds may take up or give a pair of electrons. A level under 0 or over the gap lies in a band. Two of the film's atoms count as bonded up to 0.33 Å over their covalent radii's sum, unless both are Si, Ge, B or P and they share two or more N, O or C neighbours. A bond is listed as broken or made only if their distance also changes by over 0.5 Å, and a metal's contacts with metals, Si or Ge aren't listed.", "stablest_charge_at_mid-gap": {"r²SCAN": "+3", "r²SCAN+rVV10": "+3", "PBEsol": "+3", "HSE06": "+3", "DD-PBE0": "+3"}, "its_mean_energy_of_solution_eV": {"from_its_crystal": {"r²SCAN": -1.77, "r²SCAN+rVV10": -1.9, "PBEsol": -1.03}, "from_the_free_atom": {"r²SCAN": -6.42, "r²SCAN+rVV10": -6.81, "PBEsol": -7.01, "HSE06": -6.62, "DD-PBE0": -6.7}}, "references'_moments_μB": {"the_free_atom": 5.0}, "mean_charge_levels_over_the_valence_edge_eV": {"r²SCAN": {"+5/+4": 1.13, "+4/+3": 1.44, "+3/+2": 2.46, "+2/+1": 3.37}, "r²SCAN+rVV10": {"+5/+4": 1.07, "+4/+3": 1.44, "+3/+2": 2.44, "+2/+1": 3.35}, "PBEsol": {"+5/+4": 1.26, "+4/+3": 1.56, "+3/+2": 2.3, "+2/+1": 2.94}, "HSE06": {"+5/+4": 1.7, "+4/+3": 1.88, "+3/+2": 3.25, "+2/+1": 4.31}, "DD-PBE0": {"+5/+4": 2.11, "+4/+3": 2.3, "+3/+2": 3.7, "+2/+1": 4.79}}, "methods_agree_on": {"the_stablest_charge": true, "the_sign_from_its_crystal": true, "the_sign_from_the_free_atom": true}, "by_charge": {"+1": {"mean_from_its_crystal_eV": {"r²SCAN": -0.21, "r²SCAN+rVV10": -0.36, "PBEsol": 0.47}, "mean_from_the_free_atom_eV": {"r²SCAN": -4.86, "r²SCAN+rVV10": -5.28, "PBEsol": -5.5, "HSE06": -4.45, "DD-PBE0": -4.48}, "r²SCAN_lowest_sites": {"cell 1": {"from_its_crystal_eV": 0.02, "charge_correction_in_that_eV": 0.11, "film's_bonds_changed": {"broken": {"Zr–O": 2}, "made": {"Al–O": 1, "Zr–O": 2}}, "neighbours_Å": "O 2.01, O 2.02, O 2.06, O 2.08, O 2.20, O 2.24, Zr 2.58", "guest's_Bader_charge_e": 1.37, "cell's_moment_μB": 2.0, "guest's_Hirshfeld_moment_μB": 1.87, "highest_filled_level": {"over_the_film's_valence_edge_eV": 2.87, "share_on_the_guest": 0.28}, "atoms_within_3.6_Å_of_the_guest_xyz": "O 0.08 0.95 -1.77; O 1.53 -1.24 -0.43; O -0.13 -0.27 2.04; O -1.54 1.38 0.22; O 1.00 1.88 0.56; O -0.71 -1.44 -1.56; Zr 2.17 0.90 -1.06; Al -2.84 -0.02 0.05; Al -1.16 -0.03 -2.76; Zr -0.33 2.86 -1.01; Zr -1.25 1.67 2.28; Zr -1.57 -1.92 2.04; O -2.62 -0.07 1.92; Al 1.26 -0.92 2.89; Zr 1.28 -2.04 -2.34; O -2.77 -1.91 0.25; O -2.90 0.07 -1.80; O 2.47 0.39 2.56"}, "cell 2": {"from_its_crystal_eV": -0.44, "charge_correction_in_that_eV": 0.1, "film's_bonds_changed": {"broken": {"Al–O": 3, "Zr–O": 9}, "made": {"Al–O": 5, "Zr–O": 8}}, "neighbours_Å": "O 1.98, O 2.02, O 2.14, O 2.14, O 2.17, O 2.75", "guest's_Bader_charge_e": 1.54, "cell's_moment_μB": 2.0, "guest's_Hirshfeld_moment_μB": 2.47, "highest_filled_level": {"over_the_film's_valence_edge_eV": 2.45, "share_on_the_guest": 0.82}}}}, "+2": {"mean_from_its_crystal_eV": {"r²SCAN": -1.45, "r²SCAN+rVV10": -1.59, "PBEsol": -0.6}, "mean_from_the_free_atom_eV": {"r²SCAN": -6.1, "r²SCAN+rVV10": -6.5, "PBEsol": -6.58, "HSE06": -6.06, "DD-PBE0": -6.13}, "r²SCAN_lowest_sites": {"cell 1": {"from_its_crystal_eV": -1.06, "charge_correction_in_that_eV": 0.42, "film's_bonds_changed": {"broken": {"Zr–O": 3}, "made": {"Al–O": 1, "Zr–O": 2}}, "neighbours_Å": "O 1.99, O 2.02, O 2.05, O 2.06, O 2.16, O 2.20", "guest's_Bader_charge_e": 1.51, "cell's_moment_μB": 3.0, "guest's_Hirshfeld_moment_μB": 2.31, "highest_filled_level": {"over_the_film's_valence_edge_eV": 2.11, "share_on_the_guest": 0.74}, "atoms_within_3.6_Å_of_the_guest_xyz": "O 1.62 -1.06 -0.47; O 0.16 0.96 -1.76; O -0.10 -0.25 2.03; O -1.47 1.43 0.24; O 1.18 1.75 0.46; O -0.65 -1.42 -1.55; Zr 2.33 1.01 -1.15; Al -2.80 0.03 0.06; Al -1.11 0.00 -2.76; Zr -0.27 2.89 -1.08; Zr -1.25 1.70 2.31; Zr -1.54 -1.90 2.06; O -2.59 -0.04 1.93; O -2.67 -1.84 0.24; Al 1.28 -0.90 2.89; Zr 1.31 -2.02 -2.34; O -2.86 0.11 -1.79"}, "cell 2": {"from_its_crystal_eV": -1.83, "charge_correction_in_that_eV": 0.19, "film's_bonds_changed": {"broken": {"Al–O": 4, "Zr–O": 8}, "made": {"Al–O": 4, "Zr–O": 9}}, "neighbours_Å": "O 2.00, O 2.03, O 2.12, O 2.15, O 2.20, O 2.35", "guest's_Bader_charge_e": 1.57, "cell's_moment_μB": 3.0, "guest's_Hirshfeld_moment_μB": 2.45, "highest_filled_level": {"over_the_film's_valence_edge_eV": 2.65, "share_on_the_guest": 0.81}, "atoms_within_3.6_Å_of_the_guest_xyz": "O 0.99 1.17 -1.28; O -1.35 1.44 0.46; O 1.75 -1.15 -0.33; O 1.17 0.27 1.78; O -1.49 -0.01 -1.62; O -0.76 -1.71 1.41; Zr 0.69 -2.76 0.45; Al -2.49 1.19 -0.85; Zr 2.72 0.22 -1.86; Zr 0.27 -1.11 3.18; Zr 3.17 -0.68 1.18; Zr -1.70 2.04 2.28; Al -1.24 -0.59 -3.22; O 3.27 1.32 0.55; Zr 1.95 2.18 2.10"}}}, "+3": {"mean_from_its_crystal_eV": {"r²SCAN": -1.77, "r²SCAN+rVV10": -1.9, "PBEsol": -1.03}, "mean_from_the_free_atom_eV": {"r²SCAN": -6.42, "r²SCAN+rVV10": -6.81, "PBEsol": -7.01, "HSE06": -6.62, "DD-PBE0": -6.7}, "r²SCAN_lowest_sites": {"cell 1": {"from_its_crystal_eV": -1.13, "charge_correction_in_that_eV": 0.91, "film's_bonds_changed": {"broken": {"Zr–O": 1}, "made": {"Al–O": 1, "Zr–O": 1}}, "neighbours_Å": "O 1.88, O 1.96, O 1.96, O 2.06, O 2.08, O 2.10", "guest's_Bader_charge_e": 1.87, "cell's_moment_μB": 2.0, "guest's_Hirshfeld_moment_μB": 1.67, "highest_filled_level": {"over_the_film's_valence_edge_eV": 1.37, "share_on_the_guest": 0.75}, "lowest_empty_level": {"over_the_film's_valence_edge_eV": 2.66, "share_on_the_guest": 0.71}}, "cell 2": {"from_its_crystal_eV": -2.41, "charge_correction_in_that_eV": 0.62, "film's_bonds_changed": {"broken": {"Al–O": 4, "Zr–O": 9}, "made": {"Al–O": 4, "Zr–O": 8}}, "neighbours_Å": "O 1.91, O 1.92, O 2.04, O 2.10, O 2.11, O 2.18", "guest's_Bader_charge_e": 1.94, "cell's_moment_μB": 2.0, "guest's_Hirshfeld_moment_μB": 1.78, "highest_filled_level": {"over_the_film's_valence_edge_eV": 1.53, "share_on_the_guest": 0.77}, "lowest_empty_level": {"over_the_film's_valence_edge_eV": 2.74, "share_on_the_guest": 0.73}}}}, "+4": {"mean_from_its_crystal_eV": {"r²SCAN+rVV10": -1.21, "PBEsol": -0.72}, "mean_from_the_free_atom_eV": {"r²SCAN": -5.72, "r²SCAN+rVV10": -6.12, "PBEsol": -6.7, "HSE06": -5.8, "DD-PBE0": -5.87}, "r²SCAN_lowest_sites": {"cell 1": {"from_its_crystal_eV": -0.45, "charge_correction_in_that_eV": 1.62, "film's_bonds_changed": {"broken": {"Zr–O": 1}, "made": {"Al–O": 1, "Zr–O": 1}}, "neighbours_Å": "O 1.72, O 1.92, O 1.93, O 1.98, O 2.06, O 2.08", "guest's_Bader_charge_e": 2.13, "cell's_moment_μB": 1.0, "guest's_Hirshfeld_moment_μB": 0.9, "highest_filled_level": {"over_the_film's_valence_edge_eV": -0.03, "share_on_the_guest": 0.71}, "lowest_empty_level": {"over_the_film's_valence_edge_eV": 1.62, "share_on_the_guest": 0.72}, "atoms_within_3.6_Å_of_the_guest_xyz": "O -1.64 -0.48 -0.20; O 0.08 -0.48 1.85; O 1.17 -1.50 -0.30; O -0.17 0.51 -1.90; O -0.27 1.88 0.80; O 1.79 0.94 -0.47; Al 0.98 -1.97 1.41; Al 0.49 1.37 2.38; Zr 0.44 2.49 -1.39; Zr -2.19 0.72 -2.20; O 2.23 1.02 2.15; Zr -2.11 -2.13 1.45; O -1.63 2.61 -1.34; Zr 3.09 -0.76 -1.12; O -0.25 -3.14 1.38; O -0.20 -1.88 -3.02"}, "cell 2": {"charge_correction_in_that_eV": 1.32, "film's_bonds_changed": {"broken": {"Al–O": 4, "Zr–O": 9}, "made": {"Al–O": 4, "Zr–O": 8}}, "neighbours_Å": "O 1.80, O 1.86, O 1.88, O 2.01, O 2.11, O 2.12", "guest's_Bader_charge_e": 2.21, "cell's_moment_μB": 1.0, "guest's_Hirshfeld_moment_μB": 0.95, "highest_filled_level": {"over_the_film's_valence_edge_eV": 0.03, "share_on_the_guest": 0.75}, "lowest_empty_level": {"over_the_film's_valence_edge_eV": 1.47, "share_on_the_guest": 0.74}}}}, "+5": {"mean_from_its_crystal_eV": {"r²SCAN+rVV10": -0.16, "PBEsol": -0.11}, "mean_from_the_free_atom_eV": {"r²SCAN+rVV10": -5.07, "PBEsol": -6.08, "HSE06": -4.81, "DD-PBE0": -4.84}, "r²SCAN_lowest_sites": {"cell 1": {"charge_correction_in_that_eV": 2.19, "film's_bonds_changed": {"broken": {"Al–O": 6, "Zr–O": 7}, "made": {"Al–O": 6, "Zr–O": 3}}, "neighbours_Å": "O 1.65, O 1.78, O 1.86, O 1.86, O 1.88", "guest's_Bader_charge_e": 2.36, "cell's_moment_μB": 0, "lowest_empty_level": {"over_the_film's_valence_edge_eV": 0.96, "share_on_the_guest": 0.7}}, "cell 2": {"charge_correction_in_that_eV": 1.86, "film's_bonds_changed": {"broken": {"Al–O": 10, "Zr–O": 15}, "made": {"Al–O": 11, "Zr–O": 9}}, "neighbours_Å": "O 1.66, O 1.78, O 1.84, O 1.88, O 1.93", "guest's_Bader_charge_e": 2.33, "cell's_moment_μB": 0, "lowest_empty_level": {"over_the_film's_valence_edge_eV": 1.45, "share_on_the_guest": 0.71}, "atoms_within_3.6_Å_of_the_guest_xyz": "O 1.32 0.86 -0.51; O 0.15 -1.24 1.27; O -0.76 1.26 1.11; O -1.59 0.47 -0.89; O 0.01 -0.97 -1.66; O 2.50 -1.34 -0.21; Al -2.33 1.65 0.23; Al -1.29 0.19 -2.61; Zr 2.01 -0.66 -2.13; O 1.98 0.34 2.28; Zr 1.35 -2.94 0.55; O -0.41 -3.25 -0.34; O 0.25 2.83 -2.01"}}}}, "charges_with_no_value": {"0": "In r²SCAN an electron lies in the film, away from the guest, in most or all of the cells."}, "doubts": ["Some of these results are doubtful; see the notes after them."], "notes_on_the_results": {"doubts": ["At charge +1 in cell 2, in r²SCAN, r²SCAN+rVV10, PBEsol, HSE06 and DD-PBE0, an electron lies in the film, away from the guest."]}, "run_times": ["the guest's starting places, by geometry alone, 2 runs: 7 to 11 s each on 4 vCPUs (AMD EPYC 9755).", "relaxations with a learned potential, and not DFT, 24 runs (111 atoms): 7 to 20 s each on one shared H100.", "relaxations at each charge, in r²SCAN at the searches' cutoff, in our DFT code, 2 runs (111 atoms): 210 to 249 s each on one H100.", "relaxations at each charge, in r²SCAN at the searches' cutoff, in our DFT code, 11 runs (111 atoms): 752 to 2,386 s each on 4 vCPUs (AMD EPYC 9755).", "single points in r²SCAN, then r²SCAN+rVV10, then PBEsol, with the search for lower states, in our DFT code, 12 runs (110 to 111 atoms): 90 to 366 s each on 8 vCPUs (AMD EPYC, AMD EPYC 9755).", "single points in HSE06, then DD-PBE0, with the search for lower states, in our DFT code, 2 runs (110 atoms): 14 to 20 s each on one H200.", "relaxations of the film with the guest taken out, in r²SCAN at the searches' cutoff, in our DFT code, 4 runs (110 atoms): 215 to 579 s each on 4 vCPUs (AMD EPYC 9755).", "single points in r²SCAN, with the search for lower states, in our DFT code, 4 runs (110 atoms): 127 to 426 s each on 8 vCPUs (AMD EPYC 9755).", "single points in HSE06, then DD-PBE0, with the search for lower states, in our DFT code, 10 runs (111 atoms): 19 to 44 s each on one H100.", "the free atom in r²SCAN, in our DFT code (1 atoms): 92 s on 8 vCPUs (AMD EPYC).", "the free atom in r²SCAN+rVV10, in our DFT code (1 atoms): 97 s on 8 vCPUs (AMD EPYC).", "the free atom in PBEsol, in our DFT code (1 atoms): 85 s on 8 vCPUs (AMD EPYC).", "the free atom in HSE06, in our DFT code (1 atoms): 114 s on 8 vCPUs (AMD EPYC).", "the free atom in DD-PBE0, in our DFT code (1 atoms): 228 s on 8 vCPUs (AMD EPYC 9755).", "the guest's own crystal, relaxed in r²SCAN, in our DFT code (1 atoms): 15 s on 8 vCPUs (AMD EPYC).", "the guest's own crystal, relaxed in r²SCAN+rVV10, in our DFT code (1 atoms): 14 s on 8 vCPUs (AMD EPYC).", "the guest's own crystal, relaxed in PBEsol, in our DFT code (1 atoms): 9 s on 8 vCPUs (AMD EPYC)."]}